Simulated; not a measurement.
{"formula": "Cs2H2P2O7", "space_group": "C2/c", "property": "elastic stiffness", "method": {"name": "r²SCAN, from the stresses under strains of about 1% with the atoms relaxed, at 0 K", "program": "dft", "known_error": "In our tests of r²SCAN on semiconductors and insulators without moments, the bulk modulus was typically 6% from the measured one (167 crystals), and the shear modulus 4%, mostly too high (57)."}, "notes": ["The constants are the independent ones, in Voigt's notation, with x along a and y in the plane of a and b.", "The first three moduli are a polycrystal's, as Hill's means of Reuss's and Voigt's bounds, and they give the sound speeds and the Debye temperature. The hydrostatic bulk modulus is a single crystal's, in the limit of zero pressure. The minimum conductivity is Cahill's estimate of what vibrations alone would carry in the same solid fully disordered, at high temperature, and isn't the crystal's.", "An elastically stable crystal can still have unstable vibrations.", "The remaining notes are on the crystal's structure and ground state.", "The gap in r²SCAN is typically 20 to 30% too narrow, by our tests."], "structure": {"cell": {"a": 8.013, "b": 9.005, "c": 11.486, "beta": 90.51}, "sites": [["Cs", "8f", 0.0052, 0.228, 0.0217], ["H", "8f", 0.1919, 0.1986, 0.7382], ["P", "8f", 0.184, 0.4858, 0.7376], ["O", "4e", 0, 0.439, 0.25], ["O", "8f", 0.1872, 0.3426, 0.8054], ["O", "8f", 0.2054, 0.1012, 0.6933], ["O", "8f", 0.2243, 0.4809, 0.611]], "relaxed_in": "r²SCAN", "starting_structure": "a measured one from the Crystallography Open Database"}, "values": {"bulk_modulus_GPa": 24.7, "shear_modulus_GPa": 9.9, "young_modulus_GPa": 26.2, "poisson_ratio": 0.32, "elastically_stable": true, "elastic_constants_GPa": {"C11": 35.2, "C12": 14.1, "C13": 14.0, "C22": 60.8, "C23": 20.1, "C33": 37.8, "C44": 7.4, "C55": 10.7, "C66": 7.5, "C15": 2.3, "C25": -5.2, "C35": 0.3, "C46": 2.4}, "density_g_per_cm3": 3.54, "hydrostatic_bulk_modulus_GPa": 23.9, "bulk_modulus_bounds_GPa": [23.9, 25.6], "shear_modulus_bounds_GPa": [9.0, 10.8], "universal_anisotropy_index": 1.1, "bulk_over_shear_modulus": 2.5, "young_moduli_along_x_y_z_GPa": [28.3, 45.4, 28.3], "linear_compressibilities_along_x_y_z_per_TPa": [19.6, 6.58, 15.7], "longitudinal_sound_speed_km_per_s": 3.27, "transverse_sound_speed_km_per_s": 1.67, "mean_sound_speed_km_per_s": 1.87, "debye_temperature_K": 222, "minimum_lattice_thermal_conductivity_W_per_m_K": 0.58}, "ground_state": {"method": "r²SCAN", "program": "dft", "energy_above_hull_meV_per_atom": 0, "magnetic_order": "none"}, "run_times": {"this_property": ["r²SCAN relaxation in a fixed cell for the elastic constants, 9 runs (26 atoms, 50 k-points): from 11 s (2 steps) to 38 s (8 steps) on 16 vCPUs (AMD EPYC), summing to 3.8 min."]}}